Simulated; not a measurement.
{"formula": "Li2ZnGe", "space_group": "F-43m", "property": "relaxed structure and ground state", "method": {"name": "r²SCAN", "program": "VASP 6.6.1", "in_general": "The crystal is relaxed with density functional theory in VASP, a plane-wave PAW code, using r²SCAN, a meta-GGA functional, with spin. DFT starts from a learned potential's guess (PET-MAD or PET-OMat) where that lies near the starting structure, and from the starting structure too where the guess goes far. A few collinear magnetic orders are tried wherever a moment survives, and the relaxation keeps the starting symmetry unless such an order lowers it. All this is at 0 K, for perfectly ordered crystals, without zero-point energy, spin–orbit coupling, a Hubbard U or long-range dispersion forces. VASP gives the energies, forces and stresses, and our own optimiser moves the atoms and the cell, with the stress corrected for the finite cutoff."}, "values": {"volume_Å3_per_atom": 14.16, "density_g_per_cm3": 4.45, "formation_energy_eV_per_atom": -0.363, "cohesive_energy_eV_per_atom": 2.48, "band_gap_eV": 0.29, "least_direct_gap_eV": 0.98, "magnetic_order": "none"}, "structure": {"cell": {"a": 6.096}, "sites": [["Li", "4a", 0, 0, 0], ["Li", "4c", 0.25, 0.25, 0.25], ["Zn", "4b", 0.5, 0.5, 0.5], ["Ge", "4d", 0.75, 0.75, 0.75]], "relaxed_in": "r²SCAN", "starting_structure": "a measured one from the Crystallography Open Database", "before_relaxation": {"space_group": "F-43m", "cell": {"a": 6.114}, "sites": [["Li", "4a", 0, 0, 0], ["Li", "4c", 0.25, 0.25, 0.25], ["Zn", "4b", 0.5, 0.5, 0.5], ["Ge", "4d", 0.75, 0.75, 0.75]]}}, "measured": ["Measured at an unlisted temperature: a = 6.114 Å (Solid State Sciences 8, 208, 2006; COD 1528672). The relaxed volume is 0.9% smaller."], "notes_on_the_results": {"notes": ["Relaxed Li₂ZnGe: space group F-43m, 4 atoms in the primitive cell, 14.16 Å³ per atom, 4.45 g/cm³", "Neighbours: Li1 has 4 Li at 2.64 Å, 4 Ge at 2.64 Å and 6 Zn at 3.05 Å. Li2 has 4 Zn at 2.64 Å, 4 Li at 2.64 Å and 6 Ge at 3.05 Å. Zn has 10 Li (4 at 2.64 and 6 at 3.05 Å) and 4 Ge at 2.64 Å. Ge has 10 Li (4 at 2.64 and 6 at 3.05 Å) and 4 Zn at 2.64 Å.", "Formation energy: −0.363 eV per atom, from bcc Li (space group Im-3m), hcp Zn (space group P6_3/mmc) and Ge (space group Fd-3m).", "Magnetism: no moments survive from a start with parallel spins.", "Band gap (r²SCAN): 0.29 eV, indirect, from Γ to X. The least direct gap is 0.98 eV, at Γ."]}, "run_times": {"this_calculation": ["VASP, r²SCAN single point, 3 runs (4 atoms): from 43 s (5×5×5 k-mesh, spin-polarised, light settings) to 51 s (8×8×8 k-mesh) on 4 vCPUs (AMD EPYC), summing to 2.3 min.", "The learned potential PET-OMat, finite-difference Hessian to precondition DFT's relaxation (4 atoms): 9 s on 4 vCPUs (Intel Xeon).", "VASP, r²SCAN relaxation (4 atoms, 6×6×6 k-mesh, 3 steps): 2.1 min on 4 vCPUs (AMD EPYC).", "VASP, r²SCAN single point with band energies (4 atoms, 7×7×7 k-mesh, bands at 96 k-points): 1.8 min on 4 vCPUs (AMD EPYC).", "Together these used 25 vCPU-minutes."]}}